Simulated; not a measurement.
{"formula": "SrY2CrN4", "space_group": "Cmcm", "property": "electric field gradients and quadrupole couplings", "method": {"name": "r²SCAN", "program": "dft", "known_error": "In our tests on 74 crystals, none a known magnet or with a U, 83 quadrupole couplings lay typically 10% from the measured ones, but small ones can be far off, and in four salts with nearly degenerate d orbitals Fe's Mössbauer splittings were mostly 1.6 to 3 times too large."}, "notes": ["The gradients are for atoms at rest. Vzz is the tensor's principal value of largest size. A coupling is the size of eQVzz/h, for the isotope's tabulated quadrupole moment Q (Stone, IAEA, INDC(NDS)-0833, 2021). A site's number counts its element's sites in the structure's order.", "The gradients are those of the magnetic state, whose order, uneven filling of the orbitals or slight distortion can give a site a gradient or an asymmetry that the structure's symmetry forbids. Where it makes a site's atoms differ, the largest is given. An NQR line leaves out the hyperfine field of that order, which would split it.", "The remaining notes are on the crystal's structure and ground state.", "r²SCAN can give a metal moments that are too large, or that the real one lacks, and can choose the wrong order."], "caution": "Some of these results are doubtful; see the notes after them.", "values": {"sites": {"Sr": {"Vzz_1e21_V_per_m2": 4.39, "asymmetry": 0.92, "isotope": "87Sr", "quadrupole_coupling_size_MHz": 32.4, "highest_NQR_line_MHz": 5.0}, "Y": {"Vzz_1e21_V_per_m2": 3.08, "asymmetry": 0.35}, "Cr": {"Vzz_1e21_V_per_m2": -2.21, "asymmetry": 0.87, "isotope": "53Cr", "quadrupole_coupling_size_MHz": 8.0, "highest_NQR_line_MHz": 4.47}, "N1": {"Vzz_1e21_V_per_m2": 4.18, "asymmetry": 0.03, "Vzz_axis": "at 87° to its shortest bond (to Y)", "isotope": "14N", "quadrupole_coupling_size_MHz": 2.07, "highest_NQR_line_MHz": 1.57}, "N2": {"Vzz_1e21_V_per_m2": 1.0, "asymmetry": 0.34, "Vzz_axis": "along a", "isotope": "14N", "quadrupole_coupling_size_MHz": 0.493, "highest_NQR_line_MHz": 0.412}, "N3": {"Vzz_1e21_V_per_m2": -0.61, "asymmetry": 0.58, "Vzz_axis": "at 14° to its shortest bond (to Cr)", "isotope": "14N", "quadrupole_coupling_size_MHz": 0.3, "highest_NQR_line_MHz": 0.268}}}, "structure": {"cell": {"a": 3.423, "b": 11.831, "c": 11.672}, "sites": [["Sr", "4c", 0, 0.0956, 0.25], ["Y", "8f", 0, 0.3698, 0.0407], ["Cr", "4c", 0, 0.8271, 0.25], ["N", "4a", 0, 0, 0], ["N", "4c", 0, 0.4061, 0.25], ["N", "8f", 0, 0.2592, 0.6235]], "relaxed_in": "r²SCAN", "starting_structure": "a calculated one from the Alexandria database"}, "ground_state": {"method": "r²SCAN", "program": "dft", "energy_above_hull_meV_per_atom": 102, "magnetic_order": "antiferromagnetic", "kind_of_order_is_decided_in_this_method": false}, "notes_on_the_results": {"notes": ["At N3, a coarser mesh of k-points changes the gradient by 6%.", "By Löwdin's projections, N1's p orbital along the axis of Vzz holds 1.33 electrons, and the two across it 1.46 each on average; N2's p orbital along the axis of Vzz holds 1.36 electrons, and the two across it 1.42 each on average; N3's p orbital along the axis of Vzz holds 1.37 electrons, and the two across it 1.41 each on average. These counts move charge from anions to cations, so they compare only between sites with like neighbours, and to about 0.03 electron. In our tests an imbalance of under 0.2 electron followed the gradient poorly.", "At Sr, Y and Cr, a coarser mesh of k-points may change the gradient by up to a quarter, or by 0.04 × 10²¹ V/m² where it is small.", "Where the asymmetry is near 1, Vzz's sign and axis say little.", "The remaining notes are on the crystal's structure and ground state.", "The magnetic order is undecided, since the lowest states are too close to rank with confidence.", "The ground state's bands, in r²SCAN, touch or overlap only slightly, and that functional can close a real gap."]}, "run_times": {"this_property": ["r²SCAN single point with electric field gradients, 2 runs (32 atoms, spin-polarised): 50 s (108 k-points) and 1.8 min (264 k-points) on 16 vCPUs (AMD EPYC).", "r²SCAN single point (32 atoms, 240 k-points, spin-polarised): 2.7 min on 16 vCPUs (AMD EPYC).", "Together these used 86 vCPU-minutes."]}}